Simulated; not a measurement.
{"formula": "Rb3Co(CN)6", "space_group": "P2_1/c", "property": "lattice thermal conductivity", "of": {"temperature_K": 300}, "method": {"name": "the phonons' Boltzmann equation with three-phonon, four-phonon and isotope scattering, and wave-like tunnelling between branches, on forces from r²SCAN", "program": "The DFT code, phono3py 4.13 and FourPhonon 1.3, with our own scripts for the force constants", "known_error": "In our tests near 300 K, some in PBEsol, crystals that were too anharmonic for this method or had imaginary modes came out at 0.3 to 4 times the measured value."}, "notes": ["The crystal is taken as perfectly ordered, and any mixing of its elements on one kind of site, as in a solid solution, would usually lower the conductivity, and greatly if their masses differ widely.", "An element's sites are numbered in the order in which the structure lists them.", "Wavevectors q are in the reciprocal axes of the conventional cell.", "The remaining notes are on the crystal's structure and ground state.", "The gap in r²SCAN is typically 20 to 30% too narrow, by our tests.", "r²SCAN puts the magnetic metals Cr, Fe and Co too low in energy beside many of their compounds, so this crystal's energy above the hull may be too high."], "caution": "Some of these results are doubtful; see the notes after them.", "values": {"conductivity_W_per_m_K": null}, "structure": {"cell": {"a": 7.242, "b": 10.615, "c": 8.688, "beta": 108.04}, "sites": [["Rb", "2a", 0, 0, 0], ["Rb", "4e", 0.4986, 0.2281, 0.1269], ["Co", "2c", 0, 0, 0.5], ["C", "4e", 0.1163, 0.6592, 0.0228], ["C", "4e", 0.1738, 0.0556, 0.3925], ["C", "4e", 0.181, 0.0463, 0.6983], ["N", "4e", 0.1952, 0.7439, 0.5406], ["N", "4e", 0.2811, 0.0895, 0.3254], ["N", "4e", 0.2936, 0.0731, 0.8219]], "relaxed_in": "r²SCAN", "starting_structure": "a calculated one from the Materials Cloud three-dimensional crystals database, as copied in the data set Massive Atomic Diversity"}, "ground_state": {"method": "r²SCAN", "program": "dft", "energy_above_hull_meV_per_atom": 38, "magnetic_order": "none"}, "notes_on_the_results": {"notes": ["The conductivity isn't settled, since the calculation gives its phonons a mean width of 30.4% of their frequencies, counting none as over 100%, which is too wide for the method, whose limit is 8%. That width may be the method's error, since the crystal has stiff bonds, with phonons up to 2201 cm⁻¹, and where such bonds swing, as in a molecular ion, this method can overstate four-phonon scattering. Without four-phonon scattering, whose calculated rates are unsure once they are so high, the mean width would be 5.8%. The fitted force constants give no imaginary phonon.", "The solution itself came to 0.74 W/(m K), as a mean over directions. That and the figures below may be far off, and count as no values. In our tests, crystals that were too anharmonic mostly came out at 0.4 to 0.9 times their measured conductivities, but CuI at 4 times. The force constants were fitted to the forces in 70 randomly displaced supercells, with Born charges found by perturbation theory with r²SCAN.", "By direction, the solution came to 0.73 W/(m K) along a, 0.78 along b and 0.73 along c, and its principal values are 0.71, 0.74 and 0.78. The lowest lies 32° from the normal to a and b.", "The heat capacity is 1.55 MJ/(m³ K). In displacements as large as classical thermal motion's, the cubic forces are 17% of the harmonic ones. The strongest bonds set that figure, which says little of a loosely held atom. Over all the modes, most of which carry little heat, the phonons' widths are on average 30.4% of their frequencies, and would be 5.8% without four-phonon scattering. Four-phonon collisions make 52% of the scattering of those that carry the heat.", "Half of the heat is carried by phonons below 29 cm⁻¹, and nine tenths below 73, in a spectrum that reaches 2201 and whose widest gap runs from 585 to 2164. Half is carried by free paths of over 2.1 nm, in modes that hold 0.77% of the heat capacity. Half is carried by phonons that are faster than 1.4 km/s, and half by those that live longer than 1.5 ps. These medians follow whichever modes still carry the heat, so more scattering can raise them.", "By frequency, 31% of the heat is carried below 20 cm⁻¹, and from there, in steps of 10 cm⁻¹, the shares are 20, 19, 6, 8, 6, 3, 2 and 2%, with 3% above 100. By branch, counted from the lowest at each wavevector, the first 6 carry 16, 27, 20, 5, 1 and 1%, and the other 90 together 29%.", "These are the 8 modes with the largest shares of the heat on this mesh of 175 wavevectors, each with its number of equivalent wavevectors, its frequency, speed and lifetime, and their joint share: branch 3 at q = (0, 0, 1/5), ×2, 30 cm⁻¹, 3.5 km/s, 3.7 ps, 6.7%; branch 3 at q = (0, 1/5, 0), ×2, 21 cm⁻¹, 3.0 km/s, 5.1 ps, 5.2%; branch 3 at q = (1/7, 0, 0), ×2, 20 cm⁻¹, 2.8 km/s, 3.8 ps, 3.7%; branch 2 at q = (1/7, 0, −1/5), ×2, 16 cm⁻¹, 1.8 km/s, 7.3 ps, 3.2%; branch 2 at q = (1/7, 0, 0), ×2, 13 cm⁻¹, 1.9 km/s, 6.9 ps, 3.1%; branch 2 at q = (1/7, 1/5, 0), ×4, 17 cm⁻¹, 1.8 km/s, 4.2 ps, 2.9%; branch 2 at q = (0, 1/5, 1/5), ×4, 19 cm⁻¹, 1.9 km/s, 3.4 ps, 2.8%; branch 2 at q = (0, 0, 1/5), ×2, 14 cm⁻¹, 1.9 km/s, 4.6 ps, 2.3%. The modes nearest Γ also stand for the longer waves that the mesh misses, so their shares, and those of the lowest frequencies, depend on the mesh. The four-phonon rates are sampled at random, so the lifetime and share of a mode that is scattered mostly that way can be far off.", "It would be 20% higher without four-phonon scattering, the same with one isotope of each element, and the same by relaxation times, which treat every collision as resisting the flow. Tunnelling between modes gives 86% of it, or 0.64 W/(m K), which is left out of the shares of the heat above. Our own correction for the longest sound waves, which phono3py's mesh samples poorly, gives 2% of the conductivity. In grains of 100 nm, whose walls scatter every phonon, it is 0.74 W/(m K), or 100% as much. That includes 0.64 W/(m K) of tunnelling, which was calculated again with the walls' scattering added to the modes' widths. Of the heat in those grains, tunnelling aside, half is carried below 30 cm⁻¹ and nine tenths below 75, and the lowest three branches carry 62%. With tunnelling, the conductivity within such a grain is 0.73 W/(m K) along a, 0.77 along b and 0.72 along c. Tunnelling isn't calculated again for the mean values without four-phonon scattering and with one isotope of each element, but is held at 0.64 W/(m K).", "By the fitted force constants, the lowest optical mode at Γ is 37 cm⁻¹, with 35% of its kinetic energy on Rb (24% on Rb2 and 11% on Rb1), 25% on N, 22% on C and 19% on Co; and the lowest mode of the waves that double the cell, at q = (1/2, 0, 0), is 10 cm⁻¹, moving the atoms mostly along b, with 61% of its kinetic energy on Rb (41% on Rb2 and 20% on Rb1), 17% on N and 12% on C. Under 40 cm⁻¹ the fit can be off by tens of cm⁻¹, and can hide a weak instability. A mode can be low because its atoms are heavy, so these shares needn't show which atom is held most loosely.", "At 300 K its phonons are strongly damped. Heat then also shifts their frequencies, which is left out, and can change the value by a third or more. The widths and the four-phonon share may be too high, and the conductivity too low, since the crystal has stiff bonds, with phonons up to 2201 cm⁻¹, and where such bonds swing, as in a molecular ion, this method can overstate four-phonon scattering.", "In its harmonic spectrum, by frozen waves, a mode at Γ or on the zone's boundary is too soft, beside the calculation's noise, to be sure of its frequency or that it's real."]}, "run_times": {"this_property": ["Drawing of randomly displaced supercells: 5 s on 4 vCPUs (AMD EPYC).", "r²SCAN single point, 72 runs: from 9 s (96 atoms, 2 k-points) to 34 s (160 atoms, 4 k-points) on 16 vCPUs (AMD EPYC), summing to 19 min.", "r²SCAN single point, 2 runs (96 atoms, 1 k-point): 19 to 21 s each on 4 vCPUs (AMD EPYC).", "r²SCAN DFPT permittivity and Born charges with their ground state (32 atoms, 20 k-points, further k-points of its own for the field's response): 26 s on 16 vCPUs (AMD EPYC).", "phono3py and FourPhonon, phonon Boltzmann transport with three-phonon scattering and randomly sampled four-phonon processes, after a fit of force constants to given forces (32 atoms, 175 three-phonon q-points): 10 min on 16 vCPUs (AMD EPYC).", "Together these used 7.9 vCPU-hours."]}}